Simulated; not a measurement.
{"formula": "TiNb2Zn", "space_group": "P4/mmm", "property": "relaxed structure and formation energy", "method": {"name": "r²SCAN", "program": "dft", "known_error": "On alloys and other crystals with few anions or none in our tests, it missed measured formation enthalpies by 0.05 eV per atom and volumes by 1.5% on average. Its competing phases and elements may have used any of our builds. Put on one zero, their energies agreed within 0.13 meV per atom in nine of ten, but about one magnetic run in fifty ended in another state."}, "notes": ["A learned potential took the relaxation's first steps, and DFT finished it. No distortion of lower symmetry was looked for, except any that an order of spins or orbitals brings, so the crystal may be unstable against one.", "The hull is built from a list of measured and predicted phases of these elements, in the same method. Most of those were relaxed by a learned potential and then loosely by DFT, which in a few left the potential's cell as it was.", "In our tests the cohesive energies of 22 transition metals missed by 0.4 eV per atom on average, and a compound carries its elements' errors in proportion.", "The states at the Fermi level are averaged over about 0.1 eV.", "The formation energy is relative to ω-Ti (lower in r²SCAN than its usual form), bcc Nb and hcp Zn.", "Our list of phases has no other structure of this formula, so none was compared."], "caution": "Some of these results are doubtful; see the notes after them.", "values": {"formation_energy_eV_per_atom": -0.069, "energy_above_hull_meV_per_atom": 62, "cohesive_energy_eV_per_atom": 4.82, "band_gap_eV": 0.0, "states_at_fermi_level_per_eV_per_atom": 0.84, "unenhanced_sommerfeld_coefficient_mJ_per_K2_per_mol_of_atoms": 1.98, "density_g_per_cm3": 7.47, "volume_Å3_per_atom": 16.63, "magnetic_order": "none", "dimensions_of_bonding": 3, "is_polar": false, "nearest_neighbours_Å": {"Nb–Nb": 2.76, "Ti–Zn": 2.76}, "neighbours": {"Ti": "4 Zn at 2.76 Å and 8 Nb at 2.93 Å [cuboctahedron]", "Nb": "4 Nb at 2.76 Å, 4 Ti at 2.93 Å and 4 Zn at 2.93 Å [cuboctahedron]", "Zn": "4 Ti at 2.76 Å and 8 Nb at 2.93 Å [cuboctahedron]"}, "shortest_distances_of_other_pairs_Å": {"Ti–Ti": 3.91, "Zn–Zn": 3.91}, "lowest_mixture_of_other_formulas": [{"formula": "TiZn", "space_group": "P4/mmm", "share_of_atoms": 0.5, "formation_energy_eV_per_atom": -0.263, "structure_is_by_analogy": true}, {"formula": "Nb", "share_of_atoms": 0.5}], "energy_above_that_mixture_meV_per_atom": 62}, "structure": {"cell": {"a": 3.906, "c": 4.36}, "sites": [["Ti", "1a", 0, 0, 0], ["Nb", "2e", 0, 0.5, 0.5], ["Zn", "1c", 0.5, 0.5, 0]], "relaxed_in": "r²SCAN", "before_relaxation": {"source": "a calculated one from the Alexandria database", "space_group": "P4/mmm", "cell": {"a": 3.934, "c": 4.378}, "sites": [["Ti", "1a", 0, 0, 0], ["Nb", "2e", 0, 0.5, 0.5], ["Zn", "1c", 0.5, 0.5, 0]]}}, "notes_on_the_results": {"notes": ["In a separate calculation of its elastic constants at 0 K, a strain lowered the structure's energy, so it came out mechanically unstable. These values are for it undistorted.", "No lower state came from starting with parallel or opposed spins."]}, "run_times": {"relaxation_and_ground_state": ["The learned potential PET-MAD, first guess at the structure, which DFT may not use (4 atoms): 13 s on 4 vCPUs (Intel Xeon).", "r²SCAN single point, 11 runs: from 5 s (4 atoms, 128 k-points, spin-polarised) to 20 s (8 atoms, 250 k-points, spin-polarised, light settings) on 4 vCPUs, summing to 2.0 min.", "r²SCAN relaxation (4 atoms, 588 k-points, 6 steps): 10 s on 4 vCPUs (Intel Xeon).", "r²SCAN relaxation (4 atoms, 3,136 k-points, 5 steps): 8 s on 16 vCPUs (Intel Xeon).", "r²SCAN single point with band energies (4 atoms, 600 k-points, bands at 273 k-points): 18 s on 4 vCPUs (Intel Xeon).", "Together these used 13 vCPU-minutes."]}}